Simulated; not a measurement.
{"formula": "BaCoSb2", "space_group": "Cmcm", "property": "magnetic moments under pressure", "method": {"name": "r²SCAN+rVV10, from cells of slightly less and more volume with the shape and atoms relaxed, at 0 K", "program": "dft", "known_error": "In our tests of r²SCAN on three strongly magnetic metals, the net moment's fall with pressure was within 12% of the measured one in two of them, but three times too small in YFe₂, and in 29 crystals whose d ln m/d ln V was 1 or more, another meta-GGA found no magnetic order in half, and typically differed by a factor of two in the rest."}, "notes": ["The values leave out spin–orbit coupling.", "The remaining notes are on the crystal's structure and ground state.", "r²SCAN puts the magnetic metals Cr, Fe and Co too low in energy beside many of their compounds, so one that has been made can seem unstable, most of all where that element is among its competing phases.", "r²SCAN+rVV10 can give a metal moments that are too large, or that the real one lacks, and can choose the wrong order."], "caution": "Some of these results are doubtful; see the notes after them.", "values": {"log_moment_slope_with_log_volume": null, "hydrostatic_bulk_modulus_GPa": null}, "structure": {"cell": {"a": 4.806, "b": 18.06, "c": 4.795}, "sites": [["Ba", "4c", 0, 0.1057, 0.25], ["Co", "4c", 0, 0.3113, 0.25], ["Sb", "4c", 0, 0.4494, 0.25], ["Sb", "4c", 0, 0.7498, 0.25]], "relaxed_in": "r²SCAN+rVV10", "starting_structure": "a calculated one from the Open Quantum Materials Database"}, "ground_state": {"method": "r²SCAN+rVV10", "program": "dft", "energy_above_hull_meV_per_atom": 110, "magnetic_order": "antiferromagnetic"}, "notes_on_the_results": {"notes": ["Under pressure the stress doesn't follow the strain smoothly, as happens near a transition, so the numbers that follow may be far off, and don't count as results. With 2% less and more volume (steps of 0.02 in ln V), and the shape and atoms relaxed, in the same magnetic order, the pressure changes by +1.15 and +0.31 GPa, which is a bulk modulus of 21.1 GPa. Each 1% of volume changes a by 0.33%, b by 0.13% and c by 0.53%. The integral of the spin density's size, which is 0.39 μB per atom, changes by −8.92% when squeezed and by +17.58% when stretched. Those make no single slope, as where the spin state changes. The squeezed side alone gives a d ln m/d ln V of 4.46 and the stretched side 8.79, and neither counts as a result.", "Its elastic constants didn't settle whether the structure is mechanically stable, and these results are for it with its symmetry kept.", "The remaining notes are on the crystal's structure and ground state.", "In its magnetic order, a distortion strains the crystal by up to 0.5% and shifts atoms by up to 0.02 Å, which is averaged out in the structure that is given."]}, "run_times": {"this_property": ["r²SCAN+rVV10 relaxation in a fixed cell, 11 runs (16 atoms, 240 k-points, spin-polarised): from 63 s (3 steps) to 7.8 min (14 steps) on 16 vCPUs, summing to 30 min."]}}